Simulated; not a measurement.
{"formula": "La2Pd3AuSi4", "space_group": "P-4m2", "property": "orbital make-up of the electronic states", "method": {"name": "r²SCAN, with Löwdin's projections of the states", "program": "our DFT code", "known_error": "In our tests on 61 crystals, our DFT code and VASP agreed within 0.05 eV on a centre and 1 point on a share nine times in ten, but another choice of orbitals often changes a share by 10 to 60% of itself, and typically moves a centre by 0.1 eV, or by 0.3 for an early metal's d and 0.7 for a metal's p."}, "notes": ["Our DFT code projects the states on free atoms' orbitals, made orthogonal by Löwdin's method, and our own script averages over energy, so counts and shares are approximate.", "A shell's centre is the mean energy of the middle 80% of its filled states, over all its element's atoms, and its marks are the means around their 10% and 90% points. Its count includes its share of the bonds, so a formally empty shell has one too.", "Energies are from the Fermi level, and states are counted down to −12 eV, or −17 for La 5d and Si 3p. A shell may have gaps between its marks, so its centre is a mean and needn't be a level. Weight in a distant band can pull a mark far out, and the centre too.", "Densities of states are of both spins, and are converged to about 5%, except beside narrow peaks and in dips. Those at the Fermi level are averaged over about 0.1 eV, so beside a steep edge they take in its tail.", "The rest of the states lies in shells that aren't named, such as most elements' outer s, or in no orbital, as between the atoms. Most metals' empty p shells aren't projected on, so their neighbours' counts and shares take in part of that weight.", "The d shell of La is wide enough to take in part of the neighbours' states, so its weight in the filled states and at the Fermi level can be too high.", "The f shell of La is empty in the free atom, so its count is mixed in from other states, and its weight in the filled states and at the Fermi level depends much on the projection.", "These states are calculated without spin–orbit coupling, which would split Au 5d."], "values": {"filled_shells": {"La 5d": {"electrons_per_atom": 2.3, "centre_eV": -2.63, "lower_mark_eV": -7.8, "upper_mark_eV": -0.3}, "La 4f": {"electrons_per_atom": 0.2, "centre_eV": -2.08, "lower_mark_eV": -5.9, "upper_mark_eV": -0.2}, "Pd 4d": {"electrons_per_atom": 9.2, "centre_eV": -3.99, "lower_mark_eV": -5.8, "upper_mark_eV": -2.1}, "Au 5d": {"electrons_per_atom": 9.5, "centre_eV": -5.43, "lower_mark_eV": -6.6, "upper_mark_eV": -3.3}, "Si 3p": {"electrons_per_atom": 2.9, "centre_eV": -3.31, "lower_mark_eV": -6.7, "upper_mark_eV": -0.6}}, "states_at_the_fermi_level_per_eV_per_atom": 0.4, "mean_states_per_eV_per_atom_in_ranges_from_the_fermi_level": {"−1.5 to 0 eV": 0.56, "−0.3 to 0 eV": 0.45, "0 to 0.3 eV": 0.37, "0 to 1.5 eV": 0.32}, "shares_at_the_fermi_level_percent": {"Si 3p": 36, "La 5d": 31, "Pd 4d": 15, "La 4f": 4, "Au 5d": 3, "the rest": 11}, "states_at_the_fermi_level_per_eV_per_atom_of_its_element": {"La 5d": 0.62, "La 4f": 0.086, "Pd 4d": 0.2, "Au 5d": 0.13, "Si 3p": 0.36}}, "structure": {"cell": {"a": 4.306, "c": 10.043}, "sites": [["La", "2g", 0, 0.5, 0.2554], ["Pd", "1a", 0, 0, 0], ["Pd", "2g", 0, 0.5, 0.6175], ["Au", "1b", 0.5, 0.5, 0], ["Si", "1c", 0.5, 0.5, 0.5], ["Si", "1d", 0, 0, 0.5], ["Si", "2g", 0, 0.5, 0.8642]], "relaxed_in": "r²SCAN", "starting_structure": "a calculated one from the Alexandria database"}, "ground_state": {"method": "r²SCAN", "program": "our DFT code", "energy_above_hull_meV_per_atom": 14, "magnetic_order": "none"}, "notes_on_the_results": {"notes": ["Within 1.5 eV of the Fermi level the density of states, per eV and atom and averaged over about 0.1 eV, is highest (0.81) at −1.10 eV. It stays above half of that from −2.23 to −0.03 eV, which reaches beyond those 1.5 eV. Within 1.5 eV of the Fermi level it is lowest (0.24) at +1.15 eV."]}, "run_times": {"this_property": ["Our DFT code, r²SCAN single point with density of states (10 atoms, 256 k-points, 1,575-point k-mesh for the density of states): 26 s on 16 vCPUs (AMD EPYC)."]}}